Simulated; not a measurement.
{"formula": "La12Co6Ag", "space_group": "Im-3", "property": "plasma frequency and Fermi velocity", "method": {"name": "r²SCAN", "program": "The DFT code and BoltzTraP2 26.3.1", "known_error": "In our tests on 28 metals, its plasma frequencies missed the measured ones by 13% in the median and were mostly too high, most of all in the magnets Fe and FeSn, at 1.7 and 2.6 times the measured."}, "notes": ["BoltzTraP2 interpolated the bands from 3736 irreducible k-points. The sums over the Fermi surface are at 300 K, without spin–orbit coupling, averaged over magnetic domains. The plasma frequency is Drude's, unscreened. All electrons are taken to have one mean free path λ, which isn't calculated. Correlations that make electrons heavier are left out.", "These are the figures of the magnetic order that is given, and can change much with that order.", "The remaining notes are on the crystal's structure and ground state.", "r²SCAN puts the magnetic metals Cr, Fe and Co too low in energy beside many of their compounds, so one that has been made can seem unstable, most of all where that element is among its competing phases.", "r²SCAN can give a metal moments that are too large, or that the real one lacks, and can choose the wrong order."], "caution": "The crystal's structure or ground state is in some doubt; see the notes after the results.", "values": {"plasma_frequency_eV": 1.95, "rms_fermi_velocity_1e5_m_per_s": 2.1, "resistivity_times_mean_free_path_1e-16_ohm_m2": 30.3, "spin_polarisation_of_current_percent": 2}, "structure": {"cell": {"a": 10.163}, "sites": [["La", "24g", 0, 0.193, 0.31], ["Co", "12e", 0.1115, 0, 0.5], ["Ag", "2a", 0, 0, 0]], "relaxed_in": "r²SCAN", "starting_structure": "a calculated one from the Alexandria database"}, "ground_state": {"method": "r²SCAN", "program": "dft", "energy_above_hull_meV_per_atom": 61, "magnetic_order": "ferrimagnetic"}, "notes_on_the_results": {"notes": ["The mean plasma frequency is 1.39 eV for the majority spin and 1.37 eV for the minority spin, which add in squares. In these sums the two spins have 0.43 and 0.48 states per eV and atom, with root-mean-square velocities of 2.18 and 2.02 × 10⁵ m/s. With one relaxation time, the current's spin polarisation is 2%, in favour of the majority spin.", "The remaining notes are on the crystal's structure and ground state.", "A non-collinear magnetic order, of which none was calculated, is likely to be lower.", "In its magnetic order, a distortion strains the crystal by up to 0.3% and shifts atoms by up to 0.01 Å, which is averaged out in the structure that is given."]}, "run_times": {"this_property": ["r²SCAN single point with band energies, 24 runs (19 atoms, 6×6×6 k-mesh, spin-polarised): from 74 s (bands at 38 k-points) to 4.2 min (bands at 320 k-points) on 16 vCPUs, summing to 69 min.", "BoltzTraP2, band interpolation and Boltzmann transport, 5 runs (19 atoms, 23 bands): from 4 s (38 irreducible k-points) to 14 s (1,245 irreducible k-points) on 4 vCPUs (AMD EPYC), summing to 31 s.", "BoltzTraP2, band interpolation and Boltzmann transport (19 atoms, 23 bands, 3,736 irreducible k-points): 58 s on 32 vCPUs (Intel Xeon).", "Together these used 19 vCPU-hours."]}}